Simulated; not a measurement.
{"formula": "FeNi3", "space_group": "Pmmm", "property": "plasma frequency and Fermi velocity", "method": {"name": "r²SCAN", "program": "The DFT code and BoltzTraP2 26.3.1", "known_error": "In our tests on 28 metals, its plasma frequencies missed the measured ones by 13% in the median and were mostly too high, most of all in the magnets Fe and FeSn, at 1.7 and 2.6 times the measured."}, "notes": ["BoltzTraP2 interpolated the bands from 747 irreducible k-points. The sums over the Fermi surface are at 300 K, without spin–orbit coupling. The plasma frequency is Drude's, unscreened. All electrons are taken to have one mean free path λ, which isn't calculated. Correlations that make electrons heavier are left out.", "These are the figures of the magnetic order that is given, and can change much with that order.", "The remaining notes are on the crystal's structure and ground state.", "r²SCAN puts the magnetic metals Cr, Fe and Co too low in energy beside many of their compounds, so one that has been made can seem unstable, most of all where that element is among its competing phases.", "r²SCAN can give a metal moments that are too large, or that the real one lacks, and can choose the wrong order."], "values": {"plasma_frequency_eV": 6.68, "rms_fermi_velocity_1e5_m_per_s": 4.99, "resistivity_times_mean_free_path_1e-16_ohm_m2": 7.24, "lowest_plasma_frequency_eV": 6.19, "highest_plasma_frequency_eV": 7.55, "resistivity_times_mean_free_path_along_best_axis_1e-16_ohm_m2": 4.61, "resistivity_times_mean_free_path_along_worst_axis_1e-16_ohm_m2": 10.7, "spin_polarisation_of_current_percent": 56}, "structure": {"cell": {"a": 2.484, "b": 3.499, "c": 4.991}, "sites": [["Fe", "1a", 0, 0, 0], ["Ni", "1c", 0, 0, 0.5], ["Ni", "2t", 0.5, 0.5, 0.2561]], "relaxed_in": "r²SCAN", "starting_structure": "a calculated one from the Alexandria database"}, "ground_state": {"method": "r²SCAN", "program": "dft", "energy_above_hull_meV_per_atom": 57, "magnetic_order": "ferromagnetic"}, "notes_on_the_results": {"notes": ["The plasma frequency is 7.55 eV along a, 6.21 along b and 6.19 along c, with a root mean square of 6.68.", "The resistivity times λ is 4.61 × 10⁻¹⁶ Ω m² along a, 9.57 along b and 10.7 along c, with a harmonic mean of 7.24.", "The mean plasma frequency is 5.90 eV for the majority spin and 3.12 eV for the minority spin, which add in squares. In these sums the two spins have 0.14 and 0.60 states per eV and atom, with root-mean-square velocities of 10.2 and 2.59 × 10⁵ m/s. With one relaxation time, the current's spin polarisation is 56%, in favour of the majority spin.", "The remaining notes are on the crystal's structure and ground state.", "The crystal lies 57 meV per atom above another structure of this formula, a measured one (COD 9013941) in space group Pm-3m."]}, "run_times": {"this_property": ["r²SCAN single point with band energies, 3 runs (4 atoms, 4,788 k-points, spin-polarised): from 16 s (bands at 280 k-points) to 17 s (bands at 320 k-points) on 16 vCPUs (AMD EPYC), summing to 49 s.", "BoltzTraP2, band interpolation and Boltzmann transport, 2 runs (4 atoms): 20 s (12 bands, 280 irreducible k-points) and 28 s (13 bands, 747 irreducible k-points) on 4 vCPUs (AMD EPYC).", "Together these used 16 vCPU-minutes."]}}